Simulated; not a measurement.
{"formula": "Sc2FeGe2", "space_group": "C2/m", "property": "surface energy and work function", "of": {"face": "(0 0 1)", "termination": "Sc, with Ge at 0.14 Å beneath it as cut"}, "method": {"name": "r²SCAN on a slab", "program": "dft", "known_error": "In our r²SCAN tests on four faces of Fe and Ni, work functions were 0.25 to 1.0 eV too low, and Fe's mean surface energy matched measurement; other magnets' are untested."}, "notes": ["The slab was started in the crystal's magnetic order, and no other was tried at the face.", "The surface stress is rough: in our test on one face of a metal, it went from 0.8 to 1.9 N/m with the mesh and the thickness.", "The moments are sizes, for each element's outermost atoms, however deep those lie. Each is within a sphere whose radius is about 0.4 of its atom's shortest bond, so a change in that bond at the face changes the value by that alone.", "The cut breaks 19.6 Sc–Ge (2.87 to 2.88 Å), 14.7 Sc–Sc (3.30 to 3.56 Å) and 4.9 Ge–Ge (2.56 Å) bonds per nm², for the two new faces together.", "The slab is bare and stoichiometric. A learned potential (PET-OMat) chose its cut and starting positions, from which r²SCAN relaxed it. A reconstruction may have been missed, and no other thickness was tried.", "The remaining notes are on the crystal's structure and ground state.", "r²SCAN puts the magnetic metals Cr, Fe and Co too low in energy beside many of their compounds, so one that has been made can seem unstable, most of all where that element is among its competing phases.", "r²SCAN can give a metal moments that are too large, or that the real one lacks, and can choose the wrong order."], "caution": "The crystal's structure or ground state is in some doubt; see the notes after the results.", "structure": {"cell": {"a": 10.109, "b": 4.048, "c": 9.659, "beta": 117.89}, "sites": [["Sc", "4i", 0.0045, 0, 0.3296], ["Sc", "4i", 0.1838, 0, 0.1058], ["Fe", "4i", 0.2784, 0, 0.6371], ["Ge", "4i", 0.3538, 0, 0.4291], ["Ge", "4i", 0.4802, 0, 0.1217]], "relaxed_in": "r²SCAN", "starting_structure": "a calculated one, made by putting other elements into a structure from the Materials Project or the Crystallography Open Database and relaxing it with the learned potential PET-OMat", "slab": {"atoms": 40, "thickness_A": 17.1, "surface_cell": {"a": 5.45, "b": 7.9, "gamma": 107.9}}}, "values": {"surface_energy_J_per_m2": 1.28, "work_function_eV": 3.5, "tensile_surface_stress_averaged_over_directions_N_per_m": 1.1, "outer_atoms_move_out_from_slab_middle_A": {"Sc": -0.09}, "moment_within_spheres_of_topmost_atoms_μB": {"Fe": 2.44}, "their_moment_within_spheres_in_the_crystal_μB": {"Fe": 2.29}}, "ground_state": {"method": "r²SCAN", "program": "dft", "energy_above_hull_meV_per_atom": 38, "magnetic_order": "antiferromagnetic"}, "notes_on_the_results": {"notes": ["The remaining notes are on the crystal's structure and ground state.", "In its magnetic order, a distortion strains the crystal by up to 0.2% and shifts atoms by up to 0.04 Å, which is averaged out in the structure that is given."]}, "run_times": {"this_property": ["The learned potential PET-OMat, first guess at the structure, which DFT may not use (20 atoms): 7 s on 4 vCPUs (AMD EPYC).", "The learned potential PET-OMat, screening and relaxations of candidate slabs, 4 runs: from 52 s (at most 96 atoms, 1 face) to 3.8 min (at most 96 atoms, 12 faces) on 16 vCPUs (AMD EPYC), summing to 7.0 min.", "r²SCAN relaxation in a fixed cell, 3 runs (spin-polarised, cell with vacuum): from 3.4 min (40 atoms, 35 k-points, 6 steps) to 6.1 min (60 atoms, 20 k-points, 6 steps) on 16 vCPUs (Intel Xeon), summing to 14 min.", "r²SCAN single point, 6 runs (spin-polarised): from 2.9 min (20 atoms, 630 k-points) to 7.3 min (60 atoms, 42 k-points, cell with vacuum) on 16 vCPUs (Intel Xeon), summing to 26 min.", "Together these used 13 vCPU-hours.", "These runs were for 3 cuts of its faces together."]}}